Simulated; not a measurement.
{"formula": "Gd4Si3S12", "space_group": "R3c", "property": "Bader charges", "method": {"name": "r²SCAN, with Bader's analysis of the density", "program": "our DFT code", "known_error": "In our tests on over 100 crystals, our DFT code's and VASP's mean charges of an element differed by 0.01 e in the median, and by about 0.3 e at most, in perchlorates, where our DFT code's match a calculation with all the electrons."}, "notes": ["A Bader charge is not an oxidation state: in a salt it's usually smaller, and in an alloy it also counts how the atoms share the space.", "Our own script averages the atoms' charges, and gives any maximum of the density on a bond between two like atoms of a non-metal or metalloid to those atoms.", "The remaining notes are on the crystal's structure and ground state.", "A real form can lie above another if it is made at high pressure or temperature. DFT can also misrank two forms, as r²SCAN puts rutile above anatase, and hcp Co above bcc.", "The gap in r²SCAN is typically 20 to 30% too narrow, by our tests.", "r²SCAN can choose the wrong magnetic order, or give one to a crystal that really has none."], "caution": "The crystal's structure or ground state is in some doubt; see the notes after the results.", "structure": {"cell": {"a": 19.02, "c": 7.794}, "sites": [["Gd", "6a", 0, 0, 0], ["Gd", "18b", 0.006, 0.234, 0.2152], ["Si", "18b", 0.1474, 0.4676, 0.3296], ["S", "18b", 0.0652, 0.3982, 0.5275], ["S", "18b", 0.0856, 0.203, 0.5107], ["S", "18b", 0.1244, 0.0619, 0.2491], ["S", "18b", 0.151, 0.3802, 0.1685]], "relaxed_in": "r²SCAN", "starting_structure": "a calculated one from the Materials Project"}, "values": {"mean_charges_e": {"Gd": 1.99, "Si": 2.71, "S": -1.34}, "mean_basin_volumes_Å3": {"Gd": 16.9, "Si": 5.5, "S": 26.9}}, "ground_state": {"method": "r²SCAN", "program": "our DFT code", "energy_above_hull_meV_per_atom": 15, "magnetic_order": "antiferromagnetic", "kind_of_order_is_decided_in_this_method": false}, "notes_on_the_results": {"notes": ["The remaining notes are on the crystal's structure and ground state.", "The crystal lies 15 meV per atom above another structure of this formula, a measured one (COD 1535101) in space group P2_1/c.", "The magnetic order is undecided, since the lowest states are too close to rank with confidence."]}, "run_times": {"this_property": ["Our DFT code, r²SCAN single point with Bader charges (38 atoms, 80 k-points, spin-polarised): 8.4 min on 16 vCPUs (AMD EPYC)."]}}